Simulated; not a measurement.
{"formula": "Eu2GeO4(CO3)", "space_group": "P-1", "property": "refractive index and optical absorption", "method": {"name": "r²SCAN by independent particles, moved to HSE06's gap, without excitons, local fields, phonons or spin–orbit coupling", "program": "dft", "known_error": "We have no test on magnets, and in our tests on 54 other crystals with direct gaps over 1.2 eV, it missed the refractive index measured below the gap by 3% on average."}, "notes": ["Spin–orbit coupling, which is left out, splits a partly filled f shell, and may change the gap and this spectrum markedly.", "The onsets share the error of HSE06's gap. We have no test on trivalent europium, whose empty 4f level may set the gap, and in our tests on three chalcogenides of divalent europium, whose gaps start from 4f levels, HSE06 was 1 to 1.5 eV narrower than the measured gap.", "Coordinates of k are in the reciprocal axes of the conventional cell.", "The remaining notes are on the crystal's structure and ground state.", "r²SCAN puts Eu's filled 4f levels too high, which narrows the gap of a compound of divalent Eu or closes it, and its volume can be 5% too small. It also binds trivalent Eu too weakly, by about 0.6 eV for each Eu atom beyond its usual error, in our test against measurement.", "Beside the open 4f shell of trivalent Ce, Eu or Yb, the gap in r²SCAN usually opens at the 4f levels, and was 4 to 8 times too narrow in our tests on five oxides.", "r²SCAN can choose the wrong magnetic order, or give one to a crystal that really has none."], "caution": "Some of these results are doubtful; see the notes after them.", "values": {"refractive_index_at_long_wavelengths": 1.93, "electronic_permittivity": 3.72, "refractive_index_at_589_nm": 2.05, "refractive_index_at_589_nm_by_polarisation": {"at 22° from c": 1.96, "at 35° from a": 2.08, "at 34° from b": 2.1}, "birefringence_at_long_wavelengths": 0.11, "birefringence_at_589_nm": 0.148, "abbe_number": 5.7, "onset_of_direct_absorption_at_1_per_μm_eV": 2.81, "onset_above_band_gap_eV": 0.05, "onset_of_direct_absorption_at_10_per_μm_eV": 2.87, "direct_absorption_at_589_nm_per_μm": 0, "efficiency_of_an_ideal_solar_cell_0.5_μm_thick_by_direct_absorption_percent": 6.9}, "structure": {"cell": {"a": 6.675, "b": 6.78, "c": 6.877, "alpha": 97.43, "beta": 115.93, "gamma": 92.08}, "sites": [["Eu", "2i", 0.2431, 0.3277, 0.3163], ["Eu", "2i", 0.2522, 0.0873, 0.7996], ["Ge", "2i", 0.2379, 0.8401, 0.2577], ["C", "2i", 0.3027, 0.5918, 0.7709], ["O", "2i", 0.0317, 0.2514, 0.9431], ["O", "2i", 0.1602, 0.7185, 0.7571], ["O", "2i", 0.1628, 0.0251, 0.4168], ["O", "2i", 0.2302, 0.4102, 0.67], ["O", "2i", 0.3778, 0.6612, 0.4092], ["O", "2i", 0.3913, 0.9828, 0.1639], ["O", "2i", 0.4878, 0.3538, 0.1215]], "relaxed_in": "r²SCAN", "starting_structure": "a guess, made by putting other elements into another crystal's structure, and relaxing or resizing it with learned potentials"}, "ground_state": {"method": "r²SCAN", "program": "dft", "energy_above_hull_meV_per_atom": 0, "magnetic_order": "ferromagnetic"}, "notes_on_the_results": {"notes": ["Every transition is moved up by 2.50 eV, which makes the least direct gap 2.81 eV, as in HSE06. The band gap in HSE06 is 2.75 eV, and without phonons nothing is absorbed between the two.", "The transition across r²SCAN's least direct gap, at the zone-boundary point k = (0, 0, 0.5), is forbidden or nearly so: its Kane energy 2|p|²/m is under 0.01 eV. No transition at that point up to 3.0 eV higher has a mean Kane energy of 1 eV. But absorption is strong just above that gap, so the transition across the least direct gap doesn't describe the edge.", "The polarisations' onsets lie close together: their spread, from where one reaches 1 per μm to where all do, is 0.03 eV.", "Up to 10 eV, the mean ε₂, smoothed by 0.1 eV, has a peak of 3.5 at 3.0 eV.", "Sunlight (AM1.5G) offers 3.5 mA/cm² above the band gap of 2.75 eV, of which a film 500 nm thick on a mirror, with no reflection at its front, absorbs 3.0 by direct transitions. With only the radiative loss of a perfect absorber with that gap, a film's efficiency would be 6.9%. That is as uncertain as the absorption near the edge.", "The shift exceeds the gap that it corrects, so the strength of the absorption near the edge is uncertain. Where that absorption is strong, the index is uncertain too, even at long wavelengths. In a magnet one shift for all transitions is crude, and those within an ion's own shell, which colour many such crystals, are missing. Local fields, which are strong in a molecule or a molecular ion, would lower the index most along its bonds, and can halve the birefringence, though they hardly changed a carbonate's. r²SCAN misplaces the f levels of Eu, so the transitions from or to them are unreliable.", "The remaining notes are on the crystal's structure and ground state.", "Its Eu has a moment of about 6 μB, which marks it as trivalent, or nearly so. The real trivalent ion has no moment in its ground state, since its orbital moment, which is left out here, cancels its spin. r²SCAN also puts its one empty majority-spin 4f level at or just above the Fermi level, which closes any real gap or makes it far too narrow."]}, "run_times": {"this_property": ["HSE06 single point with band energies (22 atoms, 3×3×3 k-mesh, bands at 9 k-points, spin-polarised): 2.5 min on 16 vCPUs (Intel Xeon).", "r²SCAN single point with independent-particle optics (22 atoms, 168 k-points, 216 bands, k·p interpolation between the k-points, spin-polarised): 6.0 min on 16 vCPUs (Intel Xeon).", "r²SCAN single point with independent-particle optics (22 atoms, 168 k-points, 1 k-point for the optics, 74 empty bands, spin-polarised): 5.7 min on 32 vCPUs (Intel Xeon).", "Together these used 5.3 vCPU-hours."]}}